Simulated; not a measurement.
{"formula": "HfZrCTe", "space_group": "P-6m2", "property": "relaxed structure and formation energy", "method": {"name": "r²SCAN", "program": "dft", "known_error": "On compounds other than oxides and halides in our tests, it missed measured formation enthalpies by 0.06 eV per atom and volumes by 1.6% on average. Its competing phases and elements may have used any of our builds. Put on one zero, their energies agreed within 0.13 meV per atom in nine of ten, but about one magnetic run in fifty ended in another state."}, "notes": ["A learned potential took the relaxation's first steps, and DFT finished it. No distortion of lower symmetry was looked for, except any that an order of spins or orbitals brings, so the crystal may be unstable against one.", "The values with spin–orbit coupling rest on a further run, with no atom moved. All the others leave it out.", "The hull is built from a list of measured and predicted phases of these elements, in the same method. Most of those were relaxed by a learned potential and then loosely by DFT, which in a few left the potential's cell as it was.", "In our tests the cohesive energies of 22 transition metals missed by 0.4 eV per atom on average, and a compound carries its elements' errors in proportion.", "The states at the Fermi level are averaged over about 0.1 eV.", "A label such as Te1 counts that element's sites, in the structure's order.", "Our list of phases has no other structure of this formula, so none was compared."], "values": {"formation_energy_eV_per_atom": -0.998, "energy_above_hull_meV_per_atom": 65, "cohesive_energy_eV_per_atom": 6.48, "band_gap_eV": 0.0, "states_at_fermi_level_per_eV_per_atom": 0.19, "unenhanced_sommerfeld_coefficient_mJ_per_K2_per_mol_of_atoms": 0.46, "density_g_per_cm3": 9.49, "volume_Å3_per_atom": 17.9, "magnetic_order": "none", "formation_energy_with_spin_orbit_eV_per_atom": -0.993, "band_gap_with_spin_orbit_eV": 0.0, "states_at_fermi_level_with_spin_orbit_per_eV_per_atom": 0.2, "dimensions_of_bonding": 3, "is_polar": false, "nearest_neighbours_Å": {"Hf–C": 2.32, "Zr–C": 2.38, "Hf–Te": 2.95, "Zr–Te": 2.97}, "neighbours": {"Hf": "3 C at 2.32 Å, 3 Te at 2.95 Å, 3 Zr at 3.09 Å and 6 Hf at 3.54 Å [HfC₃Te₃ octahedron, angles 74 to 99°]", "Zr": "3 C at 2.38 Å, 3 Te at 2.97 Å, 3 Hf at 3.09 Å and 6 Zr at 3.54 Å [ZrC₃Te₃ octahedron, angles 73 to 96°]", "C": "3 Hf at 2.32 Å and 3 Zr at 2.38 Å", "Te1": "6 Zr at 2.97 Å", "Te2": "6 Hf at 2.95 Å"}, "lowest_mixture_of_other_formulas": [{"formula": "HfC", "space_group": "Fm-3m", "share_of_atoms": 0.5, "formation_energy_eV_per_atom": -1.086, "structure_is_from": "the Materials Project"}, {"formula": "ZrTe", "space_group": "P-6m2", "share_of_atoms": 0.5, "formation_energy_eV_per_atom": -1.039, "structure_is_from": "the Materials Project"}], "energy_above_that_mixture_meV_per_atom": 65}, "structure": {"cell": {"a": 3.541, "c": 13.187}, "sites": [["Hf", "2g", 0, 0, 0.3388], ["Zr", "2h", "1/3", "2/3", 0.1628], ["C", "2i", "2/3", "1/3", 0.2552], ["Te", "1a", 0, 0, 0], ["Te", "1d", "1/3", "2/3", 0.5]], "relaxed_in": "r²SCAN", "before_relaxation": {"source": "a calculated one from the Open Quantum Materials Database", "space_group": "P-6m2", "cell": {"a": 3.538, "c": 13.262}, "sites": [["Hf", "2g", 0, 0, 0.3387], ["Zr", "2h", "1/3", "2/3", 0.1626], ["C", "2i", "2/3", "1/3", 0.2555], ["Te", "1a", 0, 0, 0], ["Te", "1d", "1/3", "2/3", 0.5]]}}, "notes_on_the_results": {"notes": ["Through its 3 C and 3 Te, Hf shares a face with 1 Hf, edges with 6 Hf and 3 Zr, and corners with 6 Hf (Hf–Te–Hf 139°) and 3 Zr. Through its 3 C and 3 Te, Zr shares a face with 1 Zr, edges with 3 Hf and 6 Zr, and corners with 3 Hf and 6 Zr (Zr–Te–Zr 140°).", "The formation energy is relative to hcp Hf, ω-Zr (lower in r²SCAN than its usual form), graphite and trigonal Te.", "No lower state came from starting with parallel spins.", "Its electrons could fill whole bands, but these overlap the next by at least 0.90 eV."]}, "run_times": {"relaxation_and_ground_state": ["The learned potential PET-MAD, first guess at the structure, which DFT may not use (8 atoms): 15 s on 4 vCPUs (AMD EPYC).", "r²SCAN single point, 5 runs (8 atoms): from 20 s (300 k-points, light settings) to 54 s (784 k-points) on 4 vCPUs (Intel Xeon), summing to 2.8 min.", "r²SCAN relaxation (8 atoms, 363 k-points, 5 steps): 26 s on 4 vCPUs (Intel Xeon).", "r²SCAN single point with band energies (8 atoms, 363 k-points, bands at 144 k-points): 82 s on 4 vCPUs (Intel Xeon).", "r²SCAN single point with density of states (8 atoms, 192 k-points, 1,536-point k-mesh for the density of states): 35 s on 4 vCPUs (Intel Xeon).", "r²SCAN+SOC single point with density of states (8 atoms, 192 k-points, 1,536-point k-mesh for the density of states): 14 s on 16 vCPUs (AMD EPYC).", "Together these used 25 vCPU-minutes."]}}